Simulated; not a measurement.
{"formula": "ZrCo3B", "space_group": "Pm-3m", "property": "plasma frequency and Fermi velocity", "method": {"name": "r²SCAN", "program": "The DFT code and BoltzTraP2 26.3.1", "known_error": "In our tests on 28 metals, its plasma frequencies missed the measured ones by 13% in the median and were mostly too high, most of all in the magnets Fe and FeSn, at 1.7 and 2.6 times the measured."}, "notes": ["BoltzTraP2 interpolated the bands from 489 irreducible k-points. The sums over the Fermi surface are at 300 K, without spin–orbit coupling, averaged over magnetic domains. The plasma frequency is Drude's, unscreened. All electrons are taken to have one mean free path λ, which isn't calculated. Correlations that make electrons heavier are left out.", "These are the figures of the magnetic order that is given, and can change much with that order.", "The remaining notes are on the crystal's structure and ground state.", "r²SCAN puts the magnetic metals Cr, Fe and Co too low in energy beside many of their compounds, so one that has been made can seem unstable, most of all where that element is among its competing phases.", "r²SCAN can give a metal moments that are too large, or that the real one lacks, and can choose the wrong order."], "caution": "The crystal's structure or ground state is in some doubt; see the notes after the results.", "values": {"plasma_frequency_eV": 1.5, "rms_fermi_velocity_1e5_m_per_s": 1.73, "resistivity_times_mean_free_path_1e-16_ohm_m2": 47.6}, "structure": {"cell": {"a": 3.863}, "sites": [["Zr", "1a", 0, 0, 0], ["Co", "3c", 0, 0.5, 0.5], ["B", "1b", 0.5, 0.5, 0.5]], "relaxed_in": "r²SCAN", "starting_structure": "a calculated one from the Alexandria database"}, "ground_state": {"method": "r²SCAN", "program": "dft", "energy_above_hull_meV_per_atom": 140, "magnetic_order": "antiferromagnetic"}, "notes_on_the_results": {"notes": ["On their own k-mesh, these sums have 0.33 states per eV and atom at the Fermi level.", "The remaining notes are on the crystal's structure and ground state.", "In its magnetic order, a distortion strains the crystal by up to 2.4%, which is averaged out in the structure that is given."]}, "run_times": {"this_property": ["r²SCAN single point with band energies, 5 runs (10 atoms, 9×9×9 k-mesh, spin-polarised): from 13 s (bands at 85 k-points) to 25 s (bands at 320 k-points) on 16 vCPUs (AMD EPYC), summing to 1.7 min.", "BoltzTraP2, band interpolation and Boltzmann transport, 3 runs (10 atoms, 12 bands): from 7 s (85 irreducible k-points) to 8 s (489 irreducible k-points) on 4 vCPUs (AMD EPYC), summing to 22 s.", "Together these used 29 vCPU-minutes."]}}